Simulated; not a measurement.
{"material": "an amorphous solid of 7.7% H, 50.2% N, 42.1% Si by atoms, at 2.9 g/cm³", "nominal_atomic_percent": {"H": 7.7, "N": 50.2, "Si": 42.1}, "how_its_cells_were_made": "Learned potentials (NEPs) cooled 6 melts of about 106 atoms (starting temperature 4000 K) at 8.8 to 560 K/ps, at the stated density. Of several coolings of each, the amorphous one of lowest energy was annealed by the learned potential PET-MAD. The amorphous ones were 6 from NEP89. VASP, in r²SCAN+rVV10 without spin, then relaxed each glass's atoms at 0 K. Springs hindered gas molecules from forming while it was hot. The density is an input. So fast a quench leaves far more dangling bonds than a real film has, and the composition may really crystallise or unmix.", "cell": "Number 6 of 6. One cell's values scatter about the glass's.", "atoms_in_the_cell": {"H": 8, "N": 54, "Si": 45}, "structure": {"method": "A learned potential's quench, last relaxed in r²SCAN+rVV10 by our DFT code.", "cubic_cell_side_angstrom": 10.511, "positions_angstrom": {"H": [[1.59, 2.45, 3.46], [1.28, 10.01, 1.55], [9.52, 5.96, 2.41], [0.86, 0.96, 7.48], [10.44, 1.4, 4.73], [1.24, 8.27, 3.97], [5.77, 3.17, 0.29], [1.76, 3.96, 4.91]], "N": [[8.94, 9.17, 9.8], [2.28, 7.09, 6.32], [8.43, 6.69, 4.32], [7.05, 10.23, 2.37], [0.76, 7.41, 3.69], [2.21, 9.61, 1.61], [9.17, 1.14, 8.74], [9.04, 1.38, 2.68], [4.78, 8.43, 7.33], [2.57, 4.24, 5.45], [5.96, 4.72, 8.76], [9.1, 9.29, 4.42], [9.0, 3.96, 3.85], [0.6, 3.4, 8.06], [1.97, 4.87, 10.1], [2.38, 9.74, 7.75], [4.71, 5.38, 1.0], [7.86, 1.78, 5.19], [6.45, 2.41, 2.86], [0.15, 1.07, 0.48], [2.37, 1.89, 9.48], [3.85, 3.73, 2.91], [4.09, 8.93, 10.07], [3.25, 1.44, 6.57], [3.95, 1.1, 3.69], [7.4, 4.7, 6.2], [9.42, 8.7, 2.06], [3.93, 6.41, 9.1], [6.49, 10.45, 9.13], [7.69, 1.71, 0.32], [4.48, 9.2, 2.55], [4.96, 0.74, 0.92], [7.64, 9.01, 7.03], [8.75, 4.52, 8.73], [5.22, 2.98, 5.43], [3.47, 6.51, 3.73], [6.47, 7.34, 2.32], [5.96, 5.3, 3.88], [1.38, 8.1, 9.72], [5.84, 8.04, 4.82], [4.67, 5.56, 6.34], [5.63, 0.23, 5.94], [9.55, 3.74, 1.05], [10.47, 8.52, 6.98], [10.09, 5.49, 6.14], [2.48, 6.9, 1.16], [0.57, 6.11, 8.24], [1.22, 4.84, 2.7], [6.93, 2.36, 7.77], [3.46, 3.83, 7.94], [6.55, 7.63, 9.3], [3.39, 9.3, 5.12], [9.92, 6.4, 0.15], [7.34, 5.43, 0.5]], "Si": [[6.78, 6.9, 3.88], [8.76, 5.18, 5.12], [0.9, 9.2, 8.41], [9.05, 7.94, 0.53], [6.95, 7.24, 0.57], [3.57, 0.21, 2.06], [8.67, 10.11, 2.89], [4.62, 5.28, 2.76], [0.56, 6.9, 6.74], [2.16, 3.35, 2.4], [4.87, 10.51, 9.83], [9.98, 4.58, 2.52], [5.85, 4.68, 5.46], [7.3, 4.11, 7.88], [1.92, 1.68, 0.69], [3.17, 5.86, 5.49], [10.07, 0.02, 9.68], [7.47, 9.01, 8.83], [4.33, 8.35, 3.98], [4.88, 2.53, 3.6], [9.15, 9.45, 6.19], [2.59, 8.5, 0.39], [5.97, 4.59, 0.02], [6.46, 1.72, 6.19], [2.08, 3.53, 8.95], [3.16, 0.76, 8.28], [7.5, 1.35, 9.12], [9.42, 1.25, 5.79], [10.18, 4.79, 7.76], [8.88, 4.99, 10.47], [3.16, 8.6, 6.7], [4.88, 7.84, 8.96], [6.06, 9.04, 6.27], [10.3, 1.94, 7.69], [9.29, 2.0, 1.06], [6.54, 1.17, 1.57], [6.02, 8.94, 1.77], [3.51, 3.11, 6.37], [8.06, 2.46, 3.64], [1.87, 6.46, 2.75], [3.32, 5.79, 0.11], [9.57, 7.84, 3.58], [0.92, 6.42, 9.85], [3.99, 0.41, 5.28], [4.49, 5.18, 8.04]]}}, "density": {"method": "It's an input.", "g_per_cm3": 2.9}, "pressure": {"method": "The static pressure at that density, in r²SCAN+rVV10 by our DFT code.", "known_error": "It was within 1.5 GPa of VASP's in 19 films. It depends on the quench, and isn't a prediction of a deposited film's stress.", "gpa": -4.1}, "thermal_conductivity": {"method": "Calculated by the harmonic theory of Allen and Feldman, in r²SCAN+rVV10 without spin, by our plane-wave PAW DFT code. That relaxed the cell's atoms again at its volume, to 0.003 eV/Å, and found its force constants by perturbation theory, at 500 eV and the k-point (¼, ¼, ¼). They were interpolated to 4×4×4 wavevectors, with the long-ranged forces of the Born charges. A mode's diffusivity sums its couplings to the others by the heat flux, and we gave that sum's delta function a Gaussian's standard deviation of 1.8 meV, which is four spacings of the lower half of the modes. The modes have Bose–Einstein statistics, and the structure is frozen at every temperature. Anharmonicity, the long free paths of sound waves, any electrons' heat and a film's interfaces are left out.", "known_error": "It failed its check, and can read far too low. For 17 films of silicon nitride, silicon and carbon at room temperature, it gave a median 0.7 of the measured value, and 0.4 to 1.0 for eight in ten. It told them apart no better than one constant does. Hydrogenated silicon came out at a third of the measured value, and a bulk diamond-like carbon at under a tenth. Three carbon films read 0.8 to 1.5 at room temperature, and 0.4 to 0.9 at 100 K.", "cautions": ["Some of these results are doubtful; see the notes after them."], "at_300_k_w_per_m_k": 1.34, "along_x_y_and_z_at_300_k_w_per_m_k": [1.28, 1.35, 1.4], "by_temperature_w_per_m_k": {"100 K": 0.496, "150 K": 0.8, "200 K": 1.04, "250 K": 1.21, "300 K": 1.34, "400 K": 1.52, "500 K": 1.62, "600 K": 1.69}, "notes_on_the_results": {"cautions": ["In this cell, halving or doubling the Gaussian changes the value at 100 K by 24%."]}}, "dielectric_response": {"method": "Perturbation theory in r²SCAN+rVV10 by our DFT code, on a shifted 2×2×2 mesh, with the ions' part from the harmonic modes at Γ. One soft mode can dominate that part in a cell.", "known_error": "These weren't checked against measurements, and defect levels in a quenched cell's gap can inflate them. In 16 cells the electronic constant was a median 7% above that of a method in VASP, and the static one 11%.", "electronic_dielectric_constant": 4.57, "static_dielectric_constant": 8.8, "mean_born_charges_e": {"H": -0.16, "N": -2.55, "Si": 3.09}}, "run_times": ["r²SCAN+rVV10 relaxation, perturbation theory with a field and Allen–Feldman sums in our DFT code (107 atoms): 593 s on 16 vCPUs (AMD EPYC)."]}